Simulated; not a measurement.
{"formula": "HgZnTe2", "space_group": "Pmc2_1", "property": "infrared spectrum", "method": {"name": "r²SCAN+rVV10, from the harmonic vibrations at Γ and the Born charges, with the response to a field in r²SCAN", "program": "dft", "known_error": "In our tests of r²SCAN on 200 measured infrared and Raman lines of 41 crystals, half of the frequencies were within 1.6% and nine in ten within 7%, soft ones worst, but no intensity was compared with a measurement."}, "notes": ["By symmetry, the optical modes are 4A2, seen in Raman spectra alone; and 7A1 + 3B1 + 7B2, seen in both Raman and infrared spectra.", "Only a few kinds of bond are examined in naming a mode's motion, so it may also stretch others.", "The lines are at their harmonic, transverse frequencies. Stability away from Γ wasn't calculated. Intensities are areas, averaged over directions and for a mole of the formula as it's written. A relative one has the largest as 100, and is null where symmetry forbids the line. Brackets give the direction of the field that is absorbed. Only the main shares of the kinetic energy are given.", "The remaining notes are on the crystal's structure and ground state.", "The ground state's two gaps alone don't show whether spin–orbit coupling has inverted the bands.", "Without spin–orbit coupling, a narrow gap in r²SCAN+rVV10 of a compound of Sb, Te, Hg or Tl can be too wide as well as too narrow.", "With spin–orbit coupling a gap in r²SCAN+rVV10 is usually too narrow, unless the bands are inverted, so it needn't be nearer the real one than the gap without."], "caution": "Some of these results are doubtful; see the notes after them.", "values": {"infrared_active_lines": 17, "strongest_line_cm-1": 180, "its_intensity_km_per_mol": 89.6, "total_intensity_km_per_mol": 539, "highest_polar_longitudinal_frequency_cm-1": 192, "lines": [{"frequency_cm-1": 19, "symmetry": "A2", "relative_intensity": null, "raman_active": true, "kinetic_energy": "Hg 73%, Te 27%"}, {"frequency_cm-1": 22, "symmetry": "A1 (∥ c)", "relative_intensity": 0, "raman_active": true, "kinetic_energy": "Hg 62%, Te 31%"}, {"frequency_cm-1": 27, "symmetry": "B1 (∥ a)", "relative_intensity": 4, "raman_active": true, "kinetic_energy": "Te 39%, Hg 36%, Zn 25%"}, {"frequency_cm-1": 35, "symmetry": "A2", "relative_intensity": null, "raman_active": true, "kinetic_energy": "Te 62%, Zn 38%"}, {"frequency_cm-1": 41, "symmetry": "B2 (∥ b)", "relative_intensity": 0, "raman_active": true, "kinetic_energy": "Hg 60%, Te 30%"}, {"frequency_cm-1": 46, "symmetry": "A1 (∥ c)", "relative_intensity": 7, "raman_active": true, "kinetic_energy": "Te 42%, Zn 32%, Hg 26%"}, {"frequency_cm-1": 87, "symmetry": "B2 (∥ b)", "relative_intensity": 27, "raman_active": true, "kinetic_energy": "Hg 52%, Te 36%"}, {"frequency_cm-1": 110, "symmetry": "A1 (∥ c)", "relative_intensity": 14, "raman_active": true, "kinetic_energy": "Hg 52%, Te 36%", "motion": "stretches Hg–Te"}, {"frequency_cm-1": 115, "symmetry": "B2 (∥ b)", "relative_intensity": 5, "raman_active": true, "kinetic_energy": "Te 51%, Hg 25%, Zn 24%", "motion": "stretches Hg–Te"}, {"frequency_cm-1": 121, "symmetry": "A2", "relative_intensity": null, "raman_active": true, "kinetic_energy": "Te 73%, Hg 27%", "motion": "stretches Hg–Te"}, {"frequency_cm-1": 124, "symmetry": "B1 (∥ a)", "relative_intensity": 89, "raman_active": true, "kinetic_energy": "Te 72%, Hg 25%", "motion": "stretches Hg–Te"}, {"frequency_cm-1": 128, "symmetry": "A1 (∥ c)", "relative_intensity": 18, "raman_active": true, "kinetic_energy": "Te 91%", "motion": "stretches Hg–Te"}, {"frequency_cm-1": 129, "symmetry": "B2 (∥ b)", "relative_intensity": 42, "raman_active": true, "kinetic_energy": "Te 84%", "motion": "stretches Hg–Te"}, {"frequency_cm-1": 136, "symmetry": "A1 (∥ c)", "relative_intensity": 74, "raman_active": true, "kinetic_energy": "Te 80%", "motion": "stretches Hg–Te"}, {"frequency_cm-1": 145, "symmetry": "B2 (∥ b)", "relative_intensity": 4, "raman_active": true, "kinetic_energy": "Te 88%", "motion": "stretches Hg–Te"}, {"frequency_cm-1": 167, "symmetry": "A1 (∥ c)", "relative_intensity": 36, "raman_active": true, "kinetic_energy": "Zn 75%, Te 25%", "motion": "stretches Zn–Te"}, {"frequency_cm-1": 172, "symmetry": "A2", "relative_intensity": null, "raman_active": true, "kinetic_energy": "Zn 62%, Te 38%", "motion": "stretches Zn–Te"}, {"frequency_cm-1": 173, "symmetry": "B1 (∥ a)", "relative_intensity": 99, "raman_active": true, "kinetic_energy": "Zn 60%, Te 40%", "motion": "stretches Zn–Te"}, {"frequency_cm-1": 173, "symmetry": "B2 (∥ b)", "relative_intensity": 11, "raman_active": true, "kinetic_energy": "Zn 64%, Te 35%", "motion": "stretches Zn–Te"}, {"frequency_cm-1": 180, "symmetry": "B2 (∥ b)", "relative_intensity": 100, "raman_active": true, "kinetic_energy": "Zn 74%, Te 26%", "motion": "stretches Zn–Te"}, {"frequency_cm-1": 181, "symmetry": "A1 (∥ c)", "relative_intensity": 71, "raman_active": true, "kinetic_energy": "Zn 53%, Te 47%", "motion": "stretches Zn–Te"}]}, "structure": {"cell": {"a": 4.421, "b": 7.71, "c": 7.327}, "sites": [["Hg", "2a", 0, 0.1731, 0], ["Zn", "2b", 0.5, 0.3364, 0.4907], ["Te", "2a", 0, 0.1769, 0.3834], ["Te", "2b", 0.5, 0.3497, 0.8512]], "relaxed_in": "r²SCAN+rVV10", "starting_structure": "a calculated one from the Alexandria database"}, "ground_state": {"method": "r²SCAN+rVV10", "program": "dft", "energy_above_hull_meV_per_atom": 13, "magnetic_order": "none"}, "notes_on_the_results": {"notes": ["The second strongest line, at 173 cm⁻¹, is 99% as strong as the strongest, so a small error could make them change places.", "The Born charges, as means over directions and each element's atoms, are 2.64 for Hg, 2.04 for Zn and −2.34 for Te.", "The lowest vibration at Γ, at 19 cm⁻¹, is too near zero to tell whether the crystal would distort.", "Spin–orbit coupling may invert the bands, and these values, which leave it out, could then be far off.", "The remaining notes are on the crystal's structure and ground state.", "Another structure of this formula, one built by analogy in space group I-42d, lies 10 meV per atom below the crystal."]}, "run_times": {"this_property": ["r²SCAN+rVV10 finite-difference Γ-point phonons with their ground state (8 atoms, 160 k-points): 3.3 min on 16 vCPUs (Intel Xeon).", "r²SCAN DFPT permittivity and Born charges with their ground state (8 atoms, 160 k-points, further k-points of its own for the field's response): 44 s on 16 vCPUs (AMD EPYC).", "Together these used 65 vCPU-minutes."]}}